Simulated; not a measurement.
{"formula": "GdRuGe", "space_group": "Pnma", "property": "magnetic moments under pressure", "method": {"name": "r²SCAN, from cells of slightly less and more volume with the shape and atoms relaxed, at 0 K", "program": "dft", "known_error": "In our tests of r²SCAN on three strongly magnetic metals, the net moment's fall with pressure was within 12% of the measured one in two of them, but three times too small in YFe₂, and in 29 crystals whose d ln m/d ln V was 1 or more, another meta-GGA found no magnetic order in half, and typically differed by a factor of two in the rest."}, "notes": ["The remaining notes are on the crystal's structure and ground state.", "A real form can lie above another if it is made at high pressure or temperature. DFT can also misrank two forms, as r²SCAN puts rutile above anatase, and hcp Co above bcc.", "r²SCAN can choose the wrong magnetic order in a metal."], "caution": "The crystal's structure or ground state is in some doubt; see the notes after the results.", "values": {"log_moment_slope_with_log_volume": 0.08, "hydrostatic_bulk_modulus_GPa": 126}, "structure": {"cell": {"a": 7.124, "b": 4.458, "c": 7.155}, "sites": [["Gd", "4c", 0.02, 0.25, 0.1893], ["Ru", "4c", 0.3488, 0.25, 0.9355], ["Ge", "4c", 0.198, 0.25, 0.6072]], "relaxed_in": "r²SCAN", "starting_structure": "a calculated one from the Materials Project"}, "ground_state": {"method": "r²SCAN", "program": "dft", "energy_above_hull_meV_per_atom": 18, "magnetic_order": "ferromagnetic"}, "notes_on_the_results": {"notes": ["With 2% less and more volume (steps of 0.02 in ln V), and the shape and atoms relaxed, in the same magnetic order, the pressure changes by +2.63 and −2.40 GPa, which is a bulk modulus of 126 GPa. Each 1% of volume changes a by 0.36%, b by 0.27% and c by 0.37%.", "The integral of the spin density's size, which is 2.50 μB per atom, changes by −0.15% when squeezed and by +0.16% when stretched, so d ln m/d ln V is 0.08. The net moment changes by −0.005 and +0.006 μB per formula unit.", "The remaining notes are on the crystal's structure and ground state.", "The crystal lies 18 meV per atom above another structure of this formula, one built by analogy with a form of SmRuGe, in space group P4/nmm."]}, "run_times": {"this_property": ["r²SCAN relaxation in a fixed cell, 6 runs (12 atoms, 400 k-points, spin-polarised): from 46 s (2 steps) to 65 s (4 steps) on 16 vCPUs (AMD EPYC), summing to 5.5 min."]}}